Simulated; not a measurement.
{"formula": "LaH2I", "space_group": "P-3m1", "property": "one free layer's structure and bands, and the energy to peel it off the crystal", "method": {"name": "r²SCAN+rVV10, with HSE06 for the gap that is marked so", "program": "dft", "known_error": "In our tests its exfoliation energies lay within the wide scatter of measurements for three crystals and 35% under the one measurement for a fourth, the gaps of 11 monolayers were on average a fifth narrower than tunnelling spectra give on a substrate (which itself narrows them), and the ionisation energies of three dichalcogenides were within 0.15 eV of the usual values on a substrate, so that with the narrow gaps their affinities came out 0.4 to 0.6 eV too large, while wide-gap BN's ionisation energy was 1.5 eV too small. Those tests were all without HSE06."}, "notes": ["The layer's other figures leave out spin–orbit coupling.", "The shortest contact between the crystal's layers is I–I.", "The layer was relaxed with about 14 Å of vacuum between its images, keeping its symmetry, and wasn't tested for distortions or unstable vibrations. Its cell is converged to about 0.3% by its stress, with any steps made between relaxations in fixed cells.", "The space group and the ground state are the bulk crystal's, as are the sizes of the errors in the later notes, though their warnings about the method hold for the layer too.", "The remaining notes are on the crystal's structure and ground state.", "The gap in r²SCAN+rVV10 is typically 20 to 30% too narrow, by our tests."], "caution": "Some of these results are doubtful; see the notes after them.", "values": {"exfoliation_energy_meV_per_Å2": 14.6, "exfoliation_energy_meV_per_atom": 27, "layer_band_gap_eV": 2.57, "layer_gap_is_direct": false, "layer_least_direct_gap_eV": 3.0, "layer_valence_top_at": "Γ", "layer_conduction_bottom_at": "K", "layer_band_gap_hse06_eV": 3.04, "layer_band_gap_with_spin_orbit_eV": 2.57, "layer_ionisation_energy_eV": 6.35, "layer_electron_affinity_eV": 3.77, "layer_magnetic_order": "none", "layer_thickness_between_outermost_nuclei_Å": 7.91, "layer_strain_when_freed_percent": 0.0, "layer_spacing_in_the_crystal_Å": 11.39, "shortest_contact_between_layers_Å": 4.21}, "structure": {"free_layer": {"layer_group_in_its_standard_setting": "p-3m1", "cell": {"a": 4.103, "b": 4.103, "gamma": 120.0}, "columns": ["element", "x", "y", "height_Å"], "atoms": [["La", 0.3333, 0.6667, -1.717], ["La", 0.6667, 0.3333, 1.717], ["H", 0.0, 0.0, -1.526], ["H", 0.6667, 0.3333, -0.712], ["H", 0.3333, 0.6667, 0.712], ["H", 0.0, 0.0, 1.526], ["I", 0.6667, 0.3333, -3.955], ["I", 0.3333, 0.6667, 3.955]], "relaxed_in": "r²SCAN+rVV10"}, "bulk_crystal": {"cell": {"a": 4.103, "c": 11.394}, "sites": [["La", "2d", "1/3", "2/3", 0.1507], ["H", "2c", 0, 0, 0.1339], ["H", "2d", "1/3", "2/3", 0.9375], ["I", "2d", "1/3", "2/3", 0.6529]], "relaxed_in": "r²SCAN+rVV10", "starting_structure": "a guess, made by putting other elements into another crystal's structure, and relaxing or resizing it with learned potentials"}}, "ground_state": {"method": "r²SCAN+rVV10", "program": "dft", "energy_above_hull_meV_per_atom": 0, "magnetic_order": "none"}, "notes_on_the_results": {"notes": ["Where the edges lie is less sure than the gap, since other valleys may come close.", "In HSE06, by the DFT code, at the same positions and without spin–orbit coupling, the layer's gap is 3.04 eV, indirect by 0.40 eV. The crystal's gap in HSE06 is 2.90 eV.", "In the DFT code's r²SCAN+rVV10, the layer's gap is 2.57 eV with spin–orbit coupling and 2.57 eV without.", "The remaining notes are on the crystal's structure and ground state.", "An estimate puts this formula's other structure higher. It rests on a stored DFT result in the DFT code's r²SCAN+D4, shifted by a fit to the scale of the DFT code's r²SCAN+rVV10. Only the shift depends on a structure that a learned potential relaxed."]}, "run_times": {"this_property": ["r²SCAN+rVV10 single point, 6 runs (8 atoms): from 5 s (25 k-points, cell with vacuum) to 11 s (108 k-points) on 4 vCPUs (Intel Xeon), summing to 44 s.", "r²SCAN+rVV10 relaxation in a fixed cell, 3 runs (8 atoms): from 8 s (108 k-points, 2 steps) to 16 s (36 k-points, cell with vacuum, 5 steps) on 4 vCPUs, summing to 33 s.", "r²SCAN+rVV10 single point with band energies, 6 runs (8 atoms, 36 k-points, cell with vacuum): from 10 s (bands at 32 k-points) to 15 s (bands at 42 k-points) on 4 vCPUs (Intel Xeon), summing to 76 s.", "HSE06 single point with band energies, 2 runs (8 atoms): 24 s (36 k-points, bands at 3 k-points, cell with vacuum) and 25 s (72 k-points, bands at 2 k-points) on 16 vCPUs (Intel Xeon).", "r²SCAN+rVV10+SOC single point with band energies (8 atoms, 25 k-points, bands at 12 k-points, cell with vacuum): 6 s on 16 vCPUs (Intel Xeon).", "Together these used 25 vCPU-minutes."]}}